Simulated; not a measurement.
{"material": "amorphous Sc₀.₉Zn₀.₁O₁.₄₅ on GaN", "family": "amorphous insulators on GaN and silicon carbide", "design": {"channel": "GaN", "host": "Sc", "guest": "Zn", "share": 0.1, "nitrogen": 0}, "what": "one periodic stack of amorphous Sc₀.₉Zn₀.₁O₁.₄₅ and GaN(0001), with two interfaces", "formula": "Ga120Sc42Zn5H18N120O77", "method": "Quenched from the melt with the learned potential PET-MAD, and partly relaxed in r²SCAN with the channel's inner planes held. The barriers use this stack's line-up, HSE06 edges for the channel, and dielectric-dependent PBE0 edges for the vibrating glass. The channel is two mirrored halves, whose backs are capped with hydrogen and face each other across a gap.", "check_against_measurements": {"summary": "Barriers for holes were compared with 18 photoemission values from three groups, mostly of simple oxides on GaN. A change of insulator within one group's values was 0.63 eV off, against 1.03 eV for predicting no change, but among the metal oxides alone it was hardly better than predicting no change. Barriers for electrons failed the same check (1.6 eV off, no better than no change), and oxynitrides, the interface's own dipole and the other properties are unchecked.", "properties": {"barrier for holes": {"bar": "missed, with an error in a change of 0.63 eV, where 0.5 was allowed and predicting no change gives 1.03", "least_change_taken_as_resolved": "0.65 eV"}}, "failed": {"barrier for electrons": "an error in a change of 1.63 eV, against a bar of 0.50 and 1.60 for predicting no change"}}, "known_limit": "Against 12 measured cases on GaN and SiC, ten of this method's conduction edges were within about 0.8 eV, as often high as low. MgO's was about 3 eV too low, and that of an oxide of Al and Ti 1.5 eV too high. So a change in the barrier for electrons between insulators was no better than predicting none.", "caveats": ["By our own rule, a cell is partly crystallised if its cations' strongest Bragg peak is over half a perfect crystal's. Glassy ones have 0.15 to 0.4 of it, and some lie between.", "The hybrid's gaps of these glasses can miss those of real films by about 2 eV either way. Silica's is 9.9 eV against a measured 8.9 (Afanas'ev and Stesmans, 2000), and MgO's barriers on GaN are 2.3 eV for holes and 0.1 for electrons, against a measured 1.2 and 2.8 (Supardan and colleagues, 2019)."], "quench_ps": 13.8, "partly_crystallised": false, "strongest_bragg_peak_of_the_cations": 0.431, "barriers_ev": {"electrons": 2.035, "holes": 0.579}, "r2scan_gap_at_one_k_point_ev": 2.166, "largest_force_left_ev_angstrom": 0.045, "structure_from_learned_potential": {"lattice_angstrom": [[9.567, 5.524, 0.0], [-9.567, 5.524, 0.0], [0.0, 0.0, 46.462]], "sites_fractional": [["Ga", 0.0053, 0.5003, 0.6036], ["Ga", 0.1719, 0.8337, 0.604], ["Ga", 0.0049, 0.9993, 0.6032], ["Ga", 0.1719, 0.3352, 0.6031], ["Ga", 0.3381, 0.6681, 0.6038], ["Ga", 0.3388, 0.1672, 0.6035], ["Ga", 0.5044, 0.5012, 0.6036], ["Ga", 0.6718, 0.8335, 0.6039], ["Ga", 0.5058, 0.0019, 0.604], ["Ga", 0.6698, 0.3327, 0.6038], ["Ga", 0.839, 0.6666, 0.6035], ["Ga", 0.8384, 0.1677, 0.6037], ["N", 0.1723, 0.6684, 0.5898], ["N", 0.3385, 0.0008, 0.5902], ["N", 0.1715, 0.1672, 0.5901], ["N", 0.338, 0.5017, 0.5899], ["N", 0.5054, 0.8348, 0.5905], ["N", 0.5033, 0.3341, 0.5898], ["N", 0.6715, 0.6672, 0.5902], ["N", 0.8377, 0.9994, 0.59], ["N", 0.6719, 0.1674, 0.59], ["N", 0.8372, 0.4994, 0.5902], ["N", 0.0047, 0.8329, 0.5899], ["N", 0.0042, 0.3333, 0.5898], ["Ga", 0.1676, 0.6672, 0.548], ["Ga", 0.3341, 0.0001, 0.5481], ["Ga", 0.1675, 0.1667, 0.548], ["Ga", 0.3338, 0.5003, 0.5479], ["Ga", 0.5007, 0.8335, 0.5482], ["Ga", 0.5004, 0.3336, 0.548], ["Ga", 0.6673, 0.6669, 0.5481], ["Ga", 0.8337, 0.9999, 0.548], ["Ga", 0.6673, 0.1666, 0.5481], ["Ga", 0.8339, 0.4998, 0.5481], ["Ga", 0.0006, 0.833, 0.5479], ["Ga", 0.0004, 0.3333, 0.5479], ["N", 0.0, 0.5, 0.5342], ["N", 0.1667, 0.8333, 0.5342], ["N", 0.0, 0.0, 0.5342], ["N", 0.1667, 0.3333, 0.5342], ["N", 0.3333, 0.6667, 0.5342], ["N", 0.3333, 0.1667, 0.5342], ["N", 0.5, 0.5, 0.5342], ["N", 0.6667, 0.8333, 0.5342], ["N", 0.5, 0.0, 0.5342], ["N", 0.6667, 0.3333, 0.5342], ["N", 0.8333, 0.6667, 0.5342], ["N", 0.8333, 0.1667, 0.5342], ["Ga", 0.0, 0.5, 0.4921], ["Ga", 0.1667, 0.8333, 0.4921], ["Ga", 0.0, 0.0, 0.4921], ["Ga", 0.1667, 0.3333, 0.4921], ["Ga", 0.3333, 0.6667, 0.4921], ["Ga", 0.3333, 0.1667, 0.4921], ["Ga", 0.5, 0.5, 0.4921], ["Ga", 0.6667, 0.8333, 0.4921], ["Ga", 0.5, 0.0, 0.4921], ["Ga", 0.6667, 0.3333, 0.4921], ["Ga", 0.8333, 0.6667, 0.4921], ["Ga", 0.8333, 0.1667, 0.4921], ["N", 0.1667, 0.6667, 0.4783], ["N", 0.3333, 1.0, 0.4783], ["N", 0.1667, 0.1667, 0.4783], ["N", 0.3333, 0.5, 0.4783], ["N", 0.5, 0.8333, 0.4783], ["N", 0.5, 0.3333, 0.4783], ["N", 0.6667, 0.6667, 0.4783], ["N", 0.8333, 1.0, 0.4783], ["N", 0.6667, 0.1667, 0.4783], ["N", 0.8333, 0.5, 0.4783], ["N", 0.0, 0.8333, 0.4783], ["N", 1.0, 0.3333, 0.4783], ["Ga", 0.1667, 0.6667, 0.4362], ["Ga", 0.3333, 1.0, 0.4362], ["Ga", 0.1667, 0.1667, 0.4362], ["Ga", 0.3333, 0.5, 0.4362], ["Ga", 0.5, 0.8333, 0.4362], ["Ga", 0.5, 0.3333, 0.4362], ["Ga", 0.6667, 0.6667, 0.4362], ["Ga", 0.8333, 1.0, 0.4362], ["Ga", 0.6667, 0.1667, 0.4362], ["Ga", 0.8333, 0.5, 0.4362], ["Ga", 0.0, 0.8333, 0.4362], ["Ga", 1.0, 0.3333, 0.4362], ["N", 0.0, 0.5, 0.4224], ["N", 0.1667, 0.8333, 0.4224], ["N", 0.0, 0.0, 0.4224], ["N", 0.1667, 0.3333, 0.4224], ["N", 0.3333, 0.6667, 0.4224], ["N", 0.3333, 0.1667, 0.4224], ["N", 0.5, 0.5, 0.4224], ["N", 0.6667, 0.8333, 0.4224], ["N", 0.5, 0.0, 0.4224], ["N", 0.6667, 0.3333, 0.4224], ["N", 0.8333, 0.6667, 0.4224], ["N", 0.8333, 0.1667, 0.4224], ["Ga", 0.0, 0.5, 0.3803], ["Ga", 0.1667, 0.8333, 0.3803], ["Ga", 0.0, 0.0, 0.3803], ["Ga", 0.1667, 0.3333, 0.3803], ["Ga", 0.3333, 0.6667, 0.3803], ["Ga", 0.3333, 0.1667, 0.3803], ["Ga", 0.5, 0.5, 0.3803], ["Ga", 0.6667, 0.8333, 0.3803], ["Ga", 0.5, 0.0, 0.3803], ["Ga", 0.6667, 0.3333, 0.3803], ["Ga", 0.8333, 0.6667, 0.3803], ["Ga", 0.8333, 0.1667, 0.3803], ["N", 0.1667, 0.6667, 0.3665], ["N", 0.3333, 1.0, 0.3665], ["N", 0.1667, 0.1667, 0.3665], ["N", 0.3333, 0.5, 0.3665], ["N", 0.5, 0.8333, 0.3665], ["N", 0.5, 0.3333, 0.3665], ["N", 0.6667, 0.6667, 0.3665], ["N", 0.8333, 1.0, 0.3665], ["N", 0.6667, 0.1667, 0.3665], ["N", 0.8333, 0.5, 0.3665], ["N", 0.0, 0.8333, 0.3665], ["N", 1.0, 0.3333, 0.3665], ["H", 0.3333, 1.0, 0.3446], ["H", 0.1667, 0.1667, 0.3446], ["H", 0.3333, 0.5, 0.3446], ["H", 0.5, 0.8333, 0.3446], ["H", 0.6667, 0.6667, 0.3446], ["H", 0.6667, 0.1667, 0.3446], ["H", 0.8333, 0.5, 0.3446], ["H", 0.0, 0.8333, 0.3446], ["H", 1.0, 0.3333, 0.3446], ["Ga", 0.9992, 0.5056, 0.9991], ["Ga", 0.1666, 0.8369, 0.0015], ["Ga", 0.004, 0.0044, 0.0001], ["Ga", 0.1704, 0.3381, 0.9991], ["Ga", 0.333, 0.6699, 0.0011], ["Ga", 0.3354, 0.1712, 0.9978], ["Ga", 0.4994, 0.5037, 0.0009], ["Ga", 0.6652, 0.8368, 0.0013], ["Ga", 0.498, 0.0033, 0.9996], ["Ga", 0.6668, 0.3395, 0.9969], ["Ga", 0.8336, 0.6695, 0.0002], ["Ga", 0.8337, 0.1699, 0.0074], ["N", 0.165, 0.669, 0.0143], ["N", 0.3333, 0.0053, 0.0137], ["N", 0.1703, 0.1717, 0.0132], ["N", 0.3335, 0.503, 0.0144], ["N", 0.4994, 0.8382, 0.0143], ["N", 0.5008, 0.3361, 0.0129], ["N", 0.6668, 0.6698, 0.014], ["N", 0.8356, 0.0032, 0.0141], ["N", 0.6667, 0.1723, 0.0129], ["N", 0.8317, 0.5015, 0.0134], ["N", 0.9991, 0.836, 0.0142], ["N", 0.0019, 0.3382, 0.013], ["Ga", 0.1664, 0.6671, 0.0561], ["Ga", 0.3332, 0.0011, 0.0557], ["Ga", 0.1683, 0.1676, 0.0554], ["Ga", 0.3336, 0.5004, 0.0561], ["Ga", 0.4996, 0.8338, 0.0561], ["Ga", 0.4999, 0.3332, 0.0552], ["Ga", 0.6667, 0.6664, 0.056], ["Ga", 0.8339, 0.9987, 0.0569], ["Ga", 0.6646, 0.1677, 0.0562], ["Ga", 0.8328, 0.4999, 0.0554], ["Ga", 0.9996, 0.8332, 0.0561], ["Ga", 0.0028, 0.3363, 0.0563], ["N", 0.0, 0.5, 0.0697], ["N", 0.1667, 0.8333, 0.0697], ["N", 0.0, 0.0, 0.0697], ["N", 0.1667, 0.3333, 0.0697], ["N", 0.3333, 0.6667, 0.0697], ["N", 0.3333, 0.1667, 0.0697], ["N", 0.5, 0.5, 0.0697], ["N", 0.6667, 0.8333, 0.0697], ["N", 0.5, 0.0, 0.0697], ["N", 0.6667, 0.3333, 0.0697], ["N", 0.8333, 0.6667, 0.0697], ["N", 0.8333, 0.1667, 0.0697], ["Ga", 0.0, 0.5, 0.1118], ["Ga", 0.1667, 0.8333, 0.1118], ["Ga", 0.0, 0.0, 0.1118], ["Ga", 0.1667, 0.3333, 0.1118], ["Ga", 0.3333, 0.6667, 0.1118], ["Ga", 0.3333, 0.1667, 0.1118], ["Ga", 0.5, 0.5, 0.1118], ["Ga", 0.6667, 0.8333, 0.1118], ["Ga", 0.5, 0.0, 0.1118], ["Ga", 0.6667, 0.3333, 0.1118], ["Ga", 0.8333, 0.6667, 0.1118], ["Ga", 0.8333, 0.1667, 0.1118], ["N", 0.1667, 0.6667, 0.1256], ["N", 0.3333, 1.0, 0.1256], ["N", 0.1667, 0.1667, 0.1256], ["N", 0.3333, 0.5, 0.1256], ["N", 0.5, 0.8333, 0.1256], ["N", 0.5, 0.3333, 0.1256], ["N", 0.6667, 0.6667, 0.1256], ["N", 0.8333, 1.0, 0.1256], ["N", 0.6667, 0.1667, 0.1256], ["N", 0.8333, 0.5, 0.1256], ["N", 0.0, 0.8333, 0.1256], ["N", 1.0, 0.3333, 0.1256], ["Ga", 0.1667, 0.6667, 0.1677], ["Ga", 0.3333, 1.0, 0.1677], ["Ga", 0.1667, 0.1667, 0.1677], ["Ga", 0.3333, 0.5, 0.1677], ["Ga", 0.5, 0.8333, 0.1677], ["Ga", 0.5, 0.3333, 0.1677], ["Ga", 0.6667, 0.6667, 0.1677], ["Ga", 0.8333, 1.0, 0.1677], ["Ga", 0.6667, 0.1667, 0.1677], ["Ga", 0.8333, 0.5, 0.1677], ["Ga", 0.0, 0.8333, 0.1677], ["Ga", 1.0, 0.3333, 0.1677], ["N", 0.0, 0.5, 0.1815], ["N", 0.1667, 0.8333, 0.1815], ["N", 0.0, 0.0, 0.1815], ["N", 0.1667, 0.3333, 0.1815], ["N", 0.3333, 0.6667, 0.1815], ["N", 0.3333, 0.1667, 0.1815], ["N", 0.5, 0.5, 0.1815], ["N", 0.6667, 0.8333, 0.1815], ["N", 0.5, 0.0, 0.1815], ["N", 0.6667, 0.3333, 0.1815], ["N", 0.8333, 0.6667, 0.1815], ["N", 0.8333, 0.1667, 0.1815], ["Ga", 0.0, 0.5, 0.2236], ["Ga", 0.1667, 0.8333, 0.2236], ["Ga", 0.0, 0.0, 0.2236], ["Ga", 0.1667, 0.3333, 0.2236], ["Ga", 0.3333, 0.6667, 0.2236], ["Ga", 0.3333, 0.1667, 0.2236], ["Ga", 0.5, 0.5, 0.2236], ["Ga", 0.6667, 0.8333, 0.2236], ["Ga", 0.5, 0.0, 0.2236], ["Ga", 0.6667, 0.3333, 0.2236], ["Ga", 0.8333, 0.6667, 0.2236], ["Ga", 0.8333, 0.1667, 0.2236], ["N", 0.1667, 0.6667, 0.2374], ["N", 0.3333, 1.0, 0.2374], ["N", 0.1667, 0.1667, 0.2374], ["N", 0.3333, 0.5, 0.2374], ["N", 0.5, 0.8333, 0.2374], ["N", 0.5, 0.3333, 0.2374], ["N", 0.6667, 0.6667, 0.2374], ["N", 0.8333, 1.0, 0.2374], ["N", 0.6667, 0.1667, 0.2374], ["N", 0.8333, 0.5, 0.2374], ["N", 0.0, 0.8333, 0.2374], ["N", 1.0, 0.3333, 0.2374], ["H", 0.3333, 1.0, 0.2593], ["H", 0.1667, 0.1667, 0.2593], ["H", 0.3333, 0.5, 0.2593], ["H", 0.5, 0.8333, 0.2593], ["H", 0.6667, 0.6667, 0.2593], ["H", 0.6667, 0.1667, 0.2593], ["H", 0.8333, 0.5, 0.2593], ["H", 0.0, 0.8333, 0.2593], ["H", 1.0, 0.3333, 0.2593], ["Sc", 0.6878, 0.4941, 0.668], ["O", 0.8464, 0.4946, 0.6894], ["O", 0.4627, 0.8842, 0.8526], ["O", 0.357, 0.8253, 0.7438], ["Sc", 0.6853, 0.0042, 0.6679], ["O", 0.1726, 0.7043, 0.862], ["O", 0.1847, 0.4787, 0.749], ["O", 0.0179, 0.0101, 0.9609], ["O", 0.1591, 0.9579, 0.9084], ["O", 0.8756, 0.406, 0.9003], ["Sc", 0.1678, 0.6723, 0.9383], ["Sc", 0.1764, 0.5161, 0.6676], ["O", 0.9721, 0.139, 0.9071], ["O", 0.3559, 0.8534, 0.9164], ["Sc", 0.8604, 0.2235, 0.8922], ["O", 0.5245, 0.4987, 0.8541], ["Sc", 0.9963, 0.977, 0.7242], ["O", 0.1804, 0.3368, 0.6432], ["Sc", 0.7015, 0.3457, 0.7619], ["O", 0.3558, 0.1788, 0.9572], ["O", 0.5179, 0.0087, 0.6441], ["O", 0.3492, 0.0065, 0.6932], ["O", 0.022, 0.2927, 0.7959], ["Sc", 0.2343, 0.316, 0.7883], ["O", 0.3433, 0.4948, 0.691], ["Sc", 0.3194, 0.9958, 0.9367], ["O", 0.5213, 0.8513, 0.6905], ["O", 0.5119, 0.3412, 0.6907], ["O", 0.0567, 0.3439, 0.866], ["O", 0.9956, 0.5221, 0.9599], ["Sc", 0.5292, 0.6176, 0.8203], ["O", 0.3562, 0.3494, 0.7399], ["Sc", 0.8671, 0.666, 0.7713], ["O", 0.0358, 0.3366, 0.6919], ["Sc", 0.0299, 0.4975, 0.7731], ["Sc", 0.0026, 0.196, 0.8358], ["O", 0.8568, 0.8332, 0.7491], ["O", 0.6944, 0.0016, 0.75], ["O", 0.0249, 0.654, 0.7494], ["Sc", 0.6969, 0.6318, 0.8756], ["O", 0.8442, 0.667, 0.6437], ["O", 0.6656, 0.6523, 0.6899], ["O", 0.8459, 0.4775, 0.7888], ["Sc", 0.5577, 0.9048, 0.9349], ["O", 0.7165, 0.6954, 0.7988], ["O", 0.3493, 0.6687, 0.644], ["Sc", 0.645, 0.9409, 0.8332], ["O", 0.6892, 0.8029, 0.8531], ["O", 0.5285, 0.1613, 0.7478], ["O", 0.847, 0.1534, 0.6432], ["Sc", 0.0123, 0.1665, 0.6654], ["O", 0.2156, 0.5663, 0.9084], ["Sc", 0.3062, 0.4046, 0.8646], ["O", 0.3185, 0.6599, 0.962], ["O", 0.7999, 0.1091, 0.8549], ["Sc", 0.3817, 0.7378, 0.8854], ["O", 0.5097, 0.703, 0.9139], ["Sc", 0.3508, 0.1627, 0.7408], ["Sc", 0.8541, 0.3318, 0.7017], ["Sc", 0.5415, 0.5219, 0.7264], ["O", 0.2166, 0.2783, 0.8314], ["O", 0.2895, 0.1654, 0.782], ["O", 0.6775, 0.8313, 0.6446], ["O", 0.1805, 0.3467, 0.9597], ["Sc", 0.9956, 0.8497, 0.9365], ["Zn", 0.1504, 0.9812, 0.7842], ["Sc", 0.3562, 0.6524, 0.7653], ["O", 0.0296, 0.5114, 0.6424], ["O", 0.6853, 0.503, 0.7479], ["O", 0.0455, 0.1625, 0.7455], ["O", 0.6544, 0.3272, 0.6431], ["Sc", 0.8848, 0.1506, 0.7674], ["O", 0.1692, 0.9707, 0.7406], ["Sc", 0.326, 0.5113, 0.9349], ["Zn", 0.3471, 0.8383, 0.6672], ["Sc", 0.5335, 0.9867, 0.7277], ["O", 0.2024, 0.6414, 0.7934], ["O", 0.3501, 0.3747, 0.9082], ["O", 0.1789, 0.84, 0.6437], ["Sc", 0.6672, 0.6911, 0.9387], ["O", 0.1673, 0.8437, 0.9611], ["O", 0.0152, 0.8504, 0.692], ["Sc", 0.5093, 0.6763, 0.6706], ["O", 0.4974, 0.5126, 0.96], ["Sc", 0.4953, 0.361, 0.9352], ["O", 0.008, 0.6845, 0.914], ["O", 0.3512, 0.5988, 0.8509], ["Sc", 0.6902, 0.829, 0.7686], ["O", 0.822, 0.8074, 0.9096], ["O", 0.8328, 0.6819, 0.9602], ["O", 0.1771, 0.1713, 0.691], ["Sc", 0.3099, 0.7276, 0.8276], ["O", 0.8182, 0.9943, 0.801], ["Sc", 0.516, 0.1689, 0.6695], ["O", 0.8621, 0.9991, 0.69], ["O", 0.1787, 0.681, 0.6898], ["Sc", 0.8436, 0.8245, 0.6688], ["Sc", 0.8396, 0.9661, 0.885], ["O", 0.6635, 0.8426, 0.9621], ["O", 0.98, 0.0071, 0.8524], ["Sc", 0.8773, 0.8455, 0.8255], ["Sc", 0.0697, 0.7976, 0.8774], ["O", 0.8588, 0.3151, 0.7458], ["Zn", 0.0918, 0.1797, 0.9379], ["O", 0.5078, 0.5037, 0.6436], ["O", 0.3435, 0.166, 0.6442], ["O", 0.6665, 0.3602, 0.9574], ["Sc", 0.3508, 0.3379, 0.6666], ["O", 0.5102, 0.7875, 0.8018], ["O", 0.0137, 0.9974, 0.6434], ["O", 0.4945, 0.0119, 0.9604], ["O", 0.6688, 0.1506, 0.6937], ["O", 0.5322, 0.6778, 0.745], ["Sc", 0.1835, 0.996, 0.6684], ["Sc", 0.1783, 0.7935, 0.7255], ["Zn", 0.0081, 0.6533, 0.6661], ["O", 0.0107, 0.8244, 0.8], ["O", 0.3835, 0.507, 0.7924], ["O", 0.6979, 0.0256, 0.9077], ["Sc", 0.8352, 0.502, 0.9323], ["Sc", 0.1846, 0.3421, 0.7219], ["O", 0.8837, 0.7113, 0.8574], ["Zn", 0.0622, 0.5118, 0.8784], ["O", 0.6651, 0.5209, 0.9133]]}, "structure_after_r2scan": {"lattice_angstrom": [[9.567, 5.524, 0.0], [-9.567, 5.524, 0.0], [0.0, 0.0, 46.462]], "sites_fractional": [["Ga", 0.0013, 0.4975, 0.6036], ["Ga", 0.1686, 0.8309, 0.6042], ["Ga", 0.0007, 0.9958, 0.6034], ["Ga", 0.1672, 0.3315, 0.6032], ["Ga", 0.3337, 0.6644, 0.6041], ["Ga", 0.3346, 0.1639, 0.6039], ["Ga", 0.4999, 0.4977, 0.6038], ["Ga", 0.6671, 0.8301, 0.6041], ["Ga", 0.5015, 0.999, 0.6044], ["Ga", 0.6655, 0.3293, 0.604], ["Ga", 0.8348, 0.663, 0.6036], ["Ga", 0.8339, 0.164, 0.604], ["N", 0.1688, 0.6657, 0.5899], ["N", 0.3351, 0.9983, 0.5903], ["N", 0.1676, 0.164, 0.5902], ["N", 0.3338, 0.4986, 0.59], ["N", 0.5011, 0.8316, 0.5907], ["N", 0.4991, 0.3311, 0.5899], ["N", 0.6677, 0.6643, 0.5903], ["N", 0.8336, 0.9961, 0.5901], ["N", 0.668, 0.1644, 0.5902], ["N", 0.8332, 0.4962, 0.5902], ["N", 0.0013, 0.8298, 0.5901], ["N", 1.0, 0.33, 0.5899], ["Ga", 0.1672, 0.6669, 0.5482], ["Ga", 0.3337, 0.9998, 0.5483], ["Ga", 0.167, 0.1664, 0.5482], ["Ga", 0.3335, 0.5001, 0.5481], ["Ga", 0.5001, 0.8333, 0.5484], ["Ga", 0.4998, 0.3331, 0.5481], ["Ga", 0.6669, 0.6665, 0.5483], ["Ga", 0.8333, 0.9995, 0.5482], ["Ga", 0.6669, 0.1664, 0.5483], ["Ga", 0.8333, 0.4994, 0.5482], ["Ga", 0.0003, 0.8328, 0.5481], ["Ga", 0.9999, 0.3329, 0.5481], ["N", 0.0, 0.5, 0.5342], ["N", 0.1667, 0.8333, 0.5342], ["N", 0.0, 0.0, 0.5342], ["N", 0.1667, 0.3333, 0.5342], ["N", 0.3333, 0.6667, 0.5342], ["N", 0.3333, 0.1667, 0.5342], ["N", 0.5, 0.5, 0.5342], ["N", 0.6667, 0.8333, 0.5342], ["N", 0.5, 0.0, 0.5342], ["N", 0.6667, 0.3333, 0.5342], ["N", 0.8333, 0.6667, 0.5342], ["N", 0.8333, 0.1667, 0.5342], ["Ga", 0.0, 0.5, 0.4921], ["Ga", 0.1667, 0.8333, 0.4921], ["Ga", 0.0, 0.0, 0.4921], ["Ga", 0.1667, 0.3333, 0.4921], ["Ga", 0.3333, 0.6667, 0.4921], ["Ga", 0.3333, 0.1667, 0.4921], ["Ga", 0.5, 0.5, 0.4921], ["Ga", 0.6667, 0.8333, 0.4921], ["Ga", 0.5, 0.0, 0.4921], ["Ga", 0.6667, 0.3333, 0.4921], ["Ga", 0.8333, 0.6667, 0.4921], ["Ga", 0.8333, 0.1667, 0.4921], ["N", 0.1667, 0.6667, 0.4783], ["N", 0.3333, 1.0, 0.4783], ["N", 0.1667, 0.1667, 0.4783], ["N", 0.3333, 0.5, 0.4783], ["N", 0.5, 0.8333, 0.4783], ["N", 0.5, 0.3333, 0.4783], ["N", 0.6667, 0.6667, 0.4783], ["N", 0.8333, 1.0, 0.4783], ["N", 0.6667, 0.1667, 0.4783], ["N", 0.8333, 0.5, 0.4783], ["N", 0.0, 0.8333, 0.4783], ["N", 1.0, 0.3333, 0.4783], ["Ga", 0.1667, 0.6667, 0.4362], ["Ga", 0.3333, 1.0, 0.4362], ["Ga", 0.1667, 0.1667, 0.4362], ["Ga", 0.3333, 0.5, 0.4362], ["Ga", 0.5, 0.8333, 0.4362], ["Ga", 0.5, 0.3333, 0.4362], ["Ga", 0.6667, 0.6667, 0.4362], ["Ga", 0.8333, 1.0, 0.4362], ["Ga", 0.6667, 0.1667, 0.4362], ["Ga", 0.8333, 0.5, 0.4362], ["Ga", 0.0, 0.8333, 0.4362], ["Ga", 1.0, 0.3333, 0.4362], ["N", 0.0, 0.5, 0.4224], ["N", 0.1667, 0.8333, 0.4224], ["N", 0.0, 0.0, 0.4224], ["N", 0.1667, 0.3333, 0.4224], ["N", 0.3333, 0.6667, 0.4224], ["N", 0.3333, 0.1667, 0.4224], ["N", 0.5, 0.5, 0.4224], ["N", 0.6667, 0.8333, 0.4224], ["N", 0.5, 0.0, 0.4224], ["N", 0.6667, 0.3333, 0.4224], ["N", 0.8333, 0.6667, 0.4224], ["N", 0.8333, 0.1667, 0.4224], ["Ga", 0.0, 0.5, 0.3803], ["Ga", 0.1667, 0.8333, 0.3803], ["Ga", 0.0, 0.0, 0.3803], ["Ga", 0.1667, 0.3333, 0.3803], ["Ga", 0.3333, 0.6667, 0.3803], ["Ga", 0.3333, 0.1667, 0.3803], ["Ga", 0.5, 0.5, 0.3803], ["Ga", 0.6667, 0.8333, 0.3803], ["Ga", 0.5, 0.0, 0.3803], ["Ga", 0.6667, 0.3333, 0.3803], ["Ga", 0.8333, 0.6667, 0.3803], ["Ga", 0.8333, 0.1667, 0.3803], ["N", 0.1667, 0.6667, 0.3665], ["N", 0.3333, 1.0, 0.3665], ["N", 0.1667, 0.1667, 0.3665], ["N", 0.3333, 0.5, 0.3665], ["N", 0.5, 0.8333, 0.3665], ["N", 0.5, 0.3333, 0.3665], ["N", 0.6667, 0.6667, 0.3665], ["N", 0.8333, 1.0, 0.3665], ["N", 0.6667, 0.1667, 0.3665], ["N", 0.8333, 0.5, 0.3665], ["N", 0.0, 0.8333, 0.3665], ["N", 1.0, 0.3333, 0.3665], ["H", 0.3333, 1.0, 0.3446], ["H", 0.1667, 0.1667, 0.3446], ["H", 0.3333, 0.5, 0.3446], ["H", 0.5, 0.8333, 0.3446], ["H", 0.6667, 0.6667, 0.3446], ["H", 0.6667, 0.1667, 0.3446], ["H", 0.8333, 0.5, 0.3446], ["H", 0.0, 0.8333, 0.3446], ["H", 1.0, 0.3333, 0.3446], ["Ga", 0.9969, 0.5035, 0.9991], ["Ga", 0.1647, 0.8347, 0.001], ["Ga", 0.0028, 0.0027, 0.9997], ["Ga", 0.1682, 0.3355, 0.9991], ["Ga", 0.331, 0.6679, 0.0007], ["Ga", 0.3335, 0.1683, 0.9975], ["Ga", 0.4972, 0.5015, 0.0007], ["Ga", 0.6633, 0.8346, 0.001], ["Ga", 0.4957, 0.0008, 0.9993], ["Ga", 0.6646, 0.3376, 0.9972], ["Ga", 0.8316, 0.6675, 0.9999], ["Ga", 0.8323, 0.1686, 0.0069], ["N", 0.1637, 0.6676, 0.0142], ["N", 0.3313, 0.003, 0.0137], ["N", 0.1688, 0.1696, 0.0132], ["N", 0.3317, 0.5012, 0.0143], ["N", 0.4977, 0.8361, 0.0143], ["N", 0.4983, 0.3341, 0.013], ["N", 0.6649, 0.6678, 0.014], ["N", 0.8341, 0.0018, 0.0139], ["N", 0.6649, 0.1701, 0.0128], ["N", 0.8298, 0.5, 0.0136], ["N", 0.9977, 0.8343, 0.0141], ["N", 0.0006, 0.3367, 0.0132], ["Ga", 0.1664, 0.667, 0.0558], ["Ga", 0.3328, 0.0009, 0.0555], ["Ga", 0.168, 0.1673, 0.0552], ["Ga", 0.3335, 0.5003, 0.0559], ["Ga", 0.4992, 0.8336, 0.0559], ["Ga", 0.4994, 0.333, 0.0551], ["Ga", 0.6665, 0.6662, 0.0558], ["Ga", 0.8338, 0.9986, 0.0565], ["Ga", 0.6643, 0.1674, 0.056], ["Ga", 0.8325, 0.4999, 0.0553], ["Ga", 0.9996, 0.833, 0.0558], ["Ga", 0.0024, 0.336, 0.0562], ["N", 0.0, 0.5, 0.0697], ["N", 0.1667, 0.8333, 0.0697], ["N", 0.0, 0.0, 0.0697], ["N", 0.1667, 0.3333, 0.0697], ["N", 0.3333, 0.6667, 0.0697], ["N", 0.3333, 0.1667, 0.0697], ["N", 0.5, 0.5, 0.0697], ["N", 0.6667, 0.8333, 0.0697], ["N", 0.5, 0.0, 0.0697], ["N", 0.6667, 0.3333, 0.0697], ["N", 0.8333, 0.6667, 0.0697], ["N", 0.8333, 0.1667, 0.0697], ["Ga", 0.0, 0.5, 0.1118], ["Ga", 0.1667, 0.8333, 0.1118], ["Ga", 0.0, 0.0, 0.1118], ["Ga", 0.1667, 0.3333, 0.1118], ["Ga", 0.3333, 0.6667, 0.1118], ["Ga", 0.3333, 0.1667, 0.1118], ["Ga", 0.5, 0.5, 0.1118], ["Ga", 0.6667, 0.8333, 0.1118], ["Ga", 0.5, 0.0, 0.1118], ["Ga", 0.6667, 0.3333, 0.1118], ["Ga", 0.8333, 0.6667, 0.1118], ["Ga", 0.8333, 0.1667, 0.1118], ["N", 0.1667, 0.6667, 0.1256], ["N", 0.3333, 1.0, 0.1256], ["N", 0.1667, 0.1667, 0.1256], ["N", 0.3333, 0.5, 0.1256], ["N", 0.5, 0.8333, 0.1256], ["N", 0.5, 0.3333, 0.1256], ["N", 0.6667, 0.6667, 0.1256], ["N", 0.8333, 1.0, 0.1256], ["N", 0.6667, 0.1667, 0.1256], ["N", 0.8333, 0.5, 0.1256], ["N", 0.0, 0.8333, 0.1256], ["N", 1.0, 0.3333, 0.1256], ["Ga", 0.1667, 0.6667, 0.1677], ["Ga", 0.3333, 1.0, 0.1677], ["Ga", 0.1667, 0.1667, 0.1677], ["Ga", 0.3333, 0.5, 0.1677], ["Ga", 0.5, 0.8333, 0.1677], ["Ga", 0.5, 0.3333, 0.1677], ["Ga", 0.6667, 0.6667, 0.1677], ["Ga", 0.8333, 1.0, 0.1677], ["Ga", 0.6667, 0.1667, 0.1677], ["Ga", 0.8333, 0.5, 0.1677], ["Ga", 0.0, 0.8333, 0.1677], ["Ga", 1.0, 0.3333, 0.1677], ["N", 0.0, 0.5, 0.1815], ["N", 0.1667, 0.8333, 0.1815], ["N", 0.0, 0.0, 0.1815], ["N", 0.1667, 0.3333, 0.1815], ["N", 0.3333, 0.6667, 0.1815], ["N", 0.3333, 0.1667, 0.1815], ["N", 0.5, 0.5, 0.1815], ["N", 0.6667, 0.8333, 0.1815], ["N", 0.5, 0.0, 0.1815], ["N", 0.6667, 0.3333, 0.1815], ["N", 0.8333, 0.6667, 0.1815], ["N", 0.8333, 0.1667, 0.1815], ["Ga", 0.0, 0.5, 0.2236], ["Ga", 0.1667, 0.8333, 0.2236], ["Ga", 0.0, 0.0, 0.2236], ["Ga", 0.1667, 0.3333, 0.2236], ["Ga", 0.3333, 0.6667, 0.2236], ["Ga", 0.3333, 0.1667, 0.2236], ["Ga", 0.5, 0.5, 0.2236], ["Ga", 0.6667, 0.8333, 0.2236], ["Ga", 0.5, 0.0, 0.2236], ["Ga", 0.6667, 0.3333, 0.2236], ["Ga", 0.8333, 0.6667, 0.2236], ["Ga", 0.8333, 0.1667, 0.2236], ["N", 0.1667, 0.6667, 0.2374], ["N", 0.3333, 1.0, 0.2374], ["N", 0.1667, 0.1667, 0.2374], ["N", 0.3333, 0.5, 0.2374], ["N", 0.5, 0.8333, 0.2374], ["N", 0.5, 0.3333, 0.2374], ["N", 0.6667, 0.6667, 0.2374], ["N", 0.8333, 1.0, 0.2374], ["N", 0.6667, 0.1667, 0.2374], ["N", 0.8333, 0.5, 0.2374], ["N", 0.0, 0.8333, 0.2374], ["N", 1.0, 0.3333, 0.2374], ["H", 0.3333, 1.0, 0.2593], ["H", 0.1667, 0.1667, 0.2593], ["H", 0.3333, 0.5, 0.2593], ["H", 0.5, 0.8333, 0.2593], ["H", 0.6667, 0.6667, 0.2593], ["H", 0.6667, 0.1667, 0.2593], ["H", 0.8333, 0.5, 0.2593], ["H", 0.0, 0.8333, 0.2593], ["H", 1.0, 0.3333, 0.2593], ["Sc", 0.6779, 0.4854, 0.6683], ["O", 0.8341, 0.4817, 0.6898], ["O", 0.4502, 0.8704, 0.8523], ["O", 0.3398, 0.8081, 0.744], ["Sc", 0.6736, 0.9955, 0.6685], ["O", 0.1603, 0.6916, 0.8624], ["O", 0.1679, 0.4569, 0.7504], ["O", 0.0147, 0.005, 0.9607], ["O", 0.1509, 0.9462, 0.908], ["O", 0.8665, 0.3933, 0.9013], ["Sc", 0.1602, 0.6644, 0.938], ["Sc", 0.1637, 0.5064, 0.6679], ["O", 0.9608, 0.1253, 0.9071], ["O", 0.3471, 0.8428, 0.9162], ["Sc", 0.8482, 0.2098, 0.8921], ["O", 0.5099, 0.4825, 0.8542], ["Sc", 0.9773, 0.9593, 0.7246], ["O", 0.1687, 0.328, 0.6434], ["Sc", 0.6822, 0.3271, 0.7628], ["O", 0.3506, 0.1706, 0.9573], ["O", 0.5075, 0.002, 0.6444], ["O", 0.3387, 0.0051, 0.6947], ["O", 0.0034, 0.2745, 0.7962], ["Sc", 0.2175, 0.3004, 0.7878], ["O", 0.3303, 0.4836, 0.6912], ["Sc", 0.3118, 0.9867, 0.9361], ["O", 0.5062, 0.8419, 0.6906], ["O", 0.5014, 0.3344, 0.6907], ["O", 0.0432, 0.3291, 0.8663], ["O", 0.9899, 0.5163, 0.9602], ["Sc", 0.5123, 0.6002, 0.8203], ["O", 0.3409, 0.3311, 0.7395], ["Sc", 0.8477, 0.6456, 0.7714], ["O", 0.0229, 0.3256, 0.6922], ["Sc", 0.011, 0.4762, 0.7744], ["Sc", 0.9895, 0.1807, 0.836], ["O", 0.837, 0.8136, 0.7488], ["O", 0.6758, 0.9842, 0.7506], ["O", 0.007, 0.6325, 0.7501], ["Sc", 0.6825, 0.617, 0.8755], ["O", 0.8343, 0.6583, 0.6438], ["O", 0.654, 0.6424, 0.6898], ["O", 0.8265, 0.459, 0.7898], ["Sc", 0.5459, 0.8914, 0.9351], ["O", 0.6993, 0.678, 0.7988], ["O", 0.3379, 0.6593, 0.6443], ["Sc", 0.6315, 0.9256, 0.8328], ["O", 0.6736, 0.7873, 0.8534], ["O", 0.5101, 0.144, 0.7486], ["O", 0.835, 0.1438, 0.6434], ["Sc", 0.9998, 0.1566, 0.6657], ["O", 0.2073, 0.5566, 0.9085], ["Sc", 0.2938, 0.3894, 0.8645], ["O", 0.3152, 0.6566, 0.9617], ["O", 0.7867, 0.0928, 0.8552], ["Sc", 0.3731, 0.7272, 0.885], ["O", 0.5016, 0.6923, 0.9139], ["Sc", 0.3325, 0.1429, 0.7401], ["Sc", 0.8419, 0.3199, 0.703], ["Sc", 0.5258, 0.504, 0.7261], ["O", 0.2028, 0.2648, 0.8314], ["O", 0.2691, 0.1477, 0.7816], ["O", 0.6653, 0.8227, 0.6448], ["O", 0.1747, 0.3402, 0.9598], ["Sc", 0.9885, 0.8428, 0.9361], ["Zn", 0.1325, 0.9638, 0.7842], ["Sc", 0.3394, 0.6349, 0.7654], ["O", 0.02, 0.5051, 0.6424], ["O", 0.6695, 0.4844, 0.7479], ["O", 0.0273, 0.145, 0.7455], ["O", 0.6427, 0.3194, 0.643], ["Sc", 0.8666, 0.1327, 0.7676], ["O", 0.1492, 0.9508, 0.7408], ["Sc", 0.3199, 0.5043, 0.9348], ["Zn", 0.3351, 0.829, 0.6673], ["Sc", 0.5164, 0.973, 0.7284], ["O", 0.1857, 0.6214, 0.7941], ["O", 0.3415, 0.3651, 0.9089], ["O", 0.1741, 0.8358, 0.644], ["Sc", 0.6607, 0.6827, 0.9386], ["O", 0.161, 0.8368, 0.9608], ["O", 0.0012, 0.8388, 0.6916], ["Sc", 0.4965, 0.6661, 0.6712], ["O", 0.4913, 0.5057, 0.9601], ["Sc", 0.4879, 0.3532, 0.9353], ["O", 0.9989, 0.6748, 0.9143], ["O", 0.3383, 0.5842, 0.8511], ["Sc", 0.6715, 0.8102, 0.7685], ["O", 0.8142, 0.7956, 0.9094], ["O", 0.827, 0.6758, 0.9603], ["O", 0.1649, 0.1614, 0.6909], ["Sc", 0.2954, 0.7119, 0.8276], ["O", 0.7999, 0.9751, 0.8012], ["Sc", 0.506, 0.1618, 0.6701], ["O", 0.849, 0.9884, 0.69], ["O", 0.1657, 0.6716, 0.6901], ["Sc", 0.83, 0.8142, 0.6687], ["Sc", 0.8251, 0.9521, 0.8849], ["O", 0.657, 0.8344, 0.9621], ["O", 0.9652, 0.9902, 0.8525], ["Sc", 0.8599, 0.8288, 0.8253], ["Sc", 0.055, 0.7837, 0.877], ["O", 0.8412, 0.2983, 0.7469], ["Zn", 0.0847, 0.1745, 0.9373], ["O", 0.4963, 0.4953, 0.6437], ["O", 0.3328, 0.158, 0.6445], ["O", 0.6598, 0.3541, 0.958], ["Sc", 0.3392, 0.3292, 0.6666], ["O", 0.4933, 0.7693, 0.8019], ["O", 0.0033, 0.9893, 0.6435], ["O", 0.4862, 0.0019, 0.9604], ["O", 0.6565, 0.1406, 0.6944], ["O", 0.5146, 0.6596, 0.7447], ["Sc", 0.1724, 0.9881, 0.669], ["Sc", 0.1594, 0.7748, 0.7266], ["Zn", 0.9958, 0.6443, 0.6667], ["O", 0.9919, 0.8063, 0.7997], ["O", 0.3693, 0.4903, 0.7921], ["O", 0.6865, 0.0126, 0.9079], ["Sc", 0.8277, 0.4932, 0.9323], ["Sc", 0.1691, 0.325, 0.722], ["O", 0.8685, 0.6948, 0.8573], ["Zn", 0.0513, 0.4979, 0.8788], ["O", 0.6565, 0.5106, 0.9136]]}, "definitions": "The barrier for holes is the channel's valence edge less the insulator's, and that for electrons is the insulator's conduction edge less the channel's. By our own rule, the glass's valence edge passes over one filled level for every 20 anions, which in oxides usually puts it 0.2 to 0.7 eV under the highest, and with nitrogen can put it further. Its conduction edge passes over up to as many empty levels that are spread over fewer than ten atoms.", "run_times": ["r²SCAN and HSE06 on the channel's crystal (4 atoms): 11 s on 16 vCPUs (Intel Xeon).", "melt, quench and vibrations of the glass with PET-MAD, 6 runs (108 atoms): 1,256 to 1,383 s each on 4 vCPUs (Intel Xeon).", "r²SCAN relaxation of the glass in the DFT code, 6 runs (108 atoms): 131 to 794 s each on 16 vCPUs (AMD EPYC, Intel Xeon).", "levels of the glass in the DFT code, once with HSE06 and twice with dielectric-dependent PBE0, 6 runs (108 atoms): 281 to 437 s each on 16 vCPUs (AMD EPYC, Intel Xeon).", "melt and quench of the insulator on the channel with PET-MAD, 10 runs (292 atoms): 630 to 2,681 s each on 16 vCPUs (AMD EPYC, Intel Xeon).", "r²SCAN relaxation of the stack in the DFT code, 10 runs (382 atoms): 422 to 757 s each on 16 vCPUs (AMD EPYC, Intel Xeon)."]}